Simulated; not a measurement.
{"material": "PdAl", "space_group": "P2_13 (198)", "method": "Plane-wave PAW DFT in our DFT code, on a perfect, fully ordered crystal, which may really be disordered, or stable only at another pressure or temperature. The main method, r²SCAN, relaxed it at 0 K within its space group, and searched its primitive cell for a lower electronic or magnetic state. Its Fermi surface is in r²SCAN, PBEsol, LAK (the meta-GGA of Lebeda, Aschebrock and Kümmel), HSE06 and r²SCAN with spin–orbit coupling, all from that structure and any moments, with no further search. Spin–orbit coupling is left out unless it's named. The interpolated bands were cut into sheets at a row of energies, for a thermal mean at 295 K, and Chambers's formula was summed over the electrons' semiclassical orbits on them, without magnetic breakdown. Except in any section on phonons, the scattering isn't calculated. Every state is assumed to have either the same mean free path λ or the same relaxation time, whose size then cancels from the weak-field Hall coefficient. In r²SCAN with spin–orbit coupling the sheets are the program's coarser ones, since the run with the usual ones failed. The Hall tensors for assumed scattering in r²SCAN with spin–orbit coupling, at 295 K, and any bands' parts of them, come instead from further runs, in which our own code summed the weak-field limit of Chambers's formula over the sheets' triangles, with no orbits. Those sheets were cut at the usual accuracy, though in r²SCAN with spin–orbit coupling without the program's optional refinement.", "definitions": "The Hall tensor R is that of E = (R B) × J, and is negative for electrons. Its mean is a third of its trace. The Hall density is 1/|eR|, from that mean, and counts the carriers only for a single round pocket. ρλ is the resistivity times an equal path, and its mean is that of the mean conductivity. The Hall mobility is the size of the mean R over the mean resistivity, so in an anisotropic metal it mixes directions. It's left out where the anisotropy is extreme, or puts it above the mobility for every choice of axes. The ballistic conductance is per area of the named plane. x lies along a, y in the plane of a and b, and z at right angles to both.", "tests": "Our tests, as shares of a Hall tensor's largest component (or of 0.5e-10 m³/C, if that is more), for assumed scattering: in the main method, finer meshes and sheets moved about 4,000 metals' tensors at 0 K by a median 0.3%, about one in 100 by over 10%, and the worst by 56%. Our own sum over the triangles stands in for the orbits where the usual sheets failed, where ρλ differs over tenfold between directions, or where the tensors at 0 and 295 K lie very far apart. In PBEsol, VASP with BoltzTraP2 repeated 131 cells of up to 8 atoms within a median 2.5% for equal paths and 5% for equal times, though a tenth were over about 20% off, and the worst 73%. The finer settings moved the mean transverse magnetoresistance at 100 T nm by a median 0.3% of itself and up to 20%, where it's over 0.001%. HSE06's k-mesh is twice as coarse as the others', and neither it nor the phonons' meshes were tested.", "lab_check": "Our Hall coefficients missed their lab check, which was fixed beforehand for equal paths. In 15 nonmagnetic compounds at room temperature, two of them silicides and none an aluminide, the main method's differed from the measured ones by a median 59%, with one sign wrong, and 5 of 14 elements' signs were wrong too. For equal times the compounds' differed by 57%, with no sign wrong. With the phonons' own scattering they differed by 39%, with no sign wrong, in the 14 that gave a value. Most of the measurements are of films or were read off figures, and three doubtful ones were left out. Other studies of three of our worst misses, which we looked for only afterwards, differ from those used by up to tenfold and lie nearer to ours, so these figures may overstate our errors up to twofold.", "series": ["The Al–Pd system: Hall coefficients", "Crystals in P2_13 with 4 Pd and 4 X in the primitive cell: Hall coefficients"], "with_the_phonons'_scattering": {"method": "The linearised Boltzmann equation was solved at 295 K, at each functional's own 0 K lattice and without spin–orbit coupling, with harmonic phonons and their couplings from density-functional perturbation theory. It leaves out thermal expansion, anharmonicity, defects and all other scattering. The mean free path is ρλ over the resistivity, averaged over three axes.", "by_method": {"r²SCAN": {"Hall_coefficient_1e-10_m3_C": 0.893, "resistivity_uohm_cm": 13.1, "mean_free_path_nm": 14.0, "Hall_mobility_cm2_V_s": 6.8, "cell_lengths_A": [4.865, 4.865, 4.865]}}, "the_resistivity's_lab_check": "This method missed its lab check. At room temperature the main method differed from the measured phonon-limited resistivities of 10 compounds by a factor of 1.6 on average (7 too low). Studies of one compound can differ by 70%. It differed from 16 less certain values, most of which include defects' resistance, by a factor of 1.9 on average (15 too low)."}, "Hall_coefficient_at_295_K_for_assumed_scattering_1e-10_m3_C": {"r²SCAN": {"equal_mean_free_paths": 7.16, "equal_relaxation_times": 2.36}, "PBEsol": {"equal_mean_free_paths": 7.51, "equal_relaxation_times": 2.69}, "LAK": {"equal_mean_free_paths": 6.77, "equal_relaxation_times": 2.19}, "HSE06": {"equal_mean_free_paths": 7.21, "equal_relaxation_times": 1.84}, "r²SCAN with spin–orbit coupling": {"equal_mean_free_paths": 7.08, "equal_relaxation_times": 2.29}}, "its_mean_for_equal_paths": {"sign": "All 5 methods with a value have it positive, though they share that assumption.", "range_across_methods_1e-10_m3_C": 0.74, "as_percent_of_their_mean_size": 10.0}, "from_that_mean": {"r²SCAN": {"sign": "as of holes", "Hall_density_1e22_per_cm3": 0.872, "Hall_density_per_atom": 0.125, "Hall_mobility_for_each_nm_of_path_cm2_V_s": 3.9}, "PBEsol": {"sign": "as of holes", "Hall_density_1e22_per_cm3": 0.832, "Hall_density_per_atom": 0.12, "Hall_mobility_for_each_nm_of_path_cm2_V_s": 4.02}, "LAK": {"sign": "as of holes", "Hall_density_1e22_per_cm3": 0.922, "Hall_density_per_atom": 0.133, "Hall_mobility_for_each_nm_of_path_cm2_V_s": 3.75}, "HSE06": {"sign": "as of holes", "Hall_density_1e22_per_cm3": 0.866, "Hall_density_per_atom": 0.125, "Hall_mobility_for_each_nm_of_path_cm2_V_s": 3.96}, "r²SCAN with spin–orbit coupling": {"sign": "as of holes", "Hall_density_1e22_per_cm3": 0.881, "Hall_density_per_atom": 0.127, "Hall_mobility_for_each_nm_of_path_cm2_V_s": 3.8}}, "by_band_in_r²SCAN_for_equal_paths": {"about": "The bands near the Fermi level, upwards in energy, but for those with next to no part. Two that a screw axis sticks together on a face of the zone count as one.", "bands": [{"percent_of_the_conductivity": 65.7, "part_of_the_mean_Hall_coefficient_1e-10_m3_C": 10.5}, {"percent_of_the_conductivity": 34.3, "part_of_the_mean_Hall_coefficient_1e-10_m3_C": -3.35}]}, "magnetoresistance": {"about": "The rise of the resistivity in a field, in % and to no finer than 0.001, for equal paths. It depends only on the field times the path. A mean is over fields and currents along x, y and z. These values have no lab check.", "transverse_mean": {"r²SCAN": {"100 T nm": 1.7, "1000 T nm": 64.0}, "PBEsol": {"100 T nm": 1.7, "1000 T nm": 64.0}, "LAK": {"100 T nm": 1.7, "1000 T nm": 63.0}, "HSE06": {"100 T nm": 1.7, "1000 T nm": 64.0}, "r²SCAN with spin–orbit coupling": {"100 T nm": 2.3, "1000 T nm": 72.0}}, "longitudinal_mean": {"r²SCAN": {"100 T nm": 0.62, "1000 T nm": 15.0}, "PBEsol": {"100 T nm": 0.61, "1000 T nm": 15.0}, "LAK": {"100 T nm": 0.62, "1000 T nm": 15.0}, "HSE06": {"100 T nm": 0.62, "1000 T nm": 15.0}, "r²SCAN with spin–orbit coupling": {"100 T nm": 0.59, "1000 T nm": 10.0}}}, "Fermi_surface": {"r²SCAN": {"rho_lambda_1e-16_ohm_m2": 18.3, "mean_speed_1e5_m_s": 6.69, "ballistic_conductance_1e15_S_m2": {"(001)": 0.411, "(110)": 0.399, "(111)": 0.413}}, "PBEsol": {"rho_lambda_1e-16_ohm_m2": 18.7, "mean_speed_1e5_m_s": 6.29, "ballistic_conductance_1e15_S_m2": {"(001)": 0.404, "(110)": 0.392, "(111)": 0.405}}, "LAK": {"rho_lambda_1e-16_ohm_m2": 18.1, "mean_speed_1e5_m_s": 6.81, "ballistic_conductance_1e15_S_m2": {"(001)": 0.417, "(110)": 0.405, "(111)": 0.42}}, "HSE06": {"rho_lambda_1e-16_ohm_m2": 18.2, "mean_speed_1e5_m_s": 7.67, "ballistic_conductance_1e15_S_m2": {"(001)": 0.415, "(110)": 0.402, "(111)": 0.417}}, "r²SCAN with spin–orbit coupling": {"rho_lambda_1e-16_ohm_m2": 18.6, "mean_speed_1e5_m_s": 6.58, "ballistic_conductance_1e15_S_m2": {"(001)": 0.402, "(110)": 0.394, "(111)": 0.406}}}, "at_0_K": {"Hall_coefficient_1e-10_m3_C": {"r²SCAN": {"equal_mean_free_paths": 7.34, "equal_relaxation_times": 2.41}}, "largest_change_of_a_component_with_finer_meshes_and_sheets_in_r²SCAN": {"equal_mean_free_paths": {"1e-10_m3_C": 0.014, "percent_of_the_largest_component": 0.2}, "equal_relaxation_times": {"1e-10_m3_C": 0.004, "percent_of_the_largest_component": 0.2}}}, "copper_calculated_likewise": {"Hall_coefficient_at_295_K_1e-10_m3_C": {"with_the_phonons'_scattering": {"r²SCAN": -0.399, "PBEsol": -0.389, "RPBE": -0.477}, "equal_mean_free_paths": {"r²SCAN": -0.357, "PBEsol": -0.358, "LAK": -0.35, "HSE06": -0.375}, "equal_relaxation_times": {"r²SCAN": -0.452, "PBEsol": -0.453, "LAK": -0.444, "HSE06": -0.472}}, "transverse_magnetoresistance_at_100_T_nm_percent": {"r²SCAN": 0.027, "PBEsol": 0.027, "LAK": 0.027, "HSE06": 0.028}}, "structure_in_r²SCAN": {"conventional_cell": {"lengths_A": [4.8655, 4.8655, 4.8655], "angles_deg": [90.0, 90.0, 90.0]}, "primitive_vectors_A": [[4.8655, 0.0, 0.0], [0.0, 4.8655, 0.0], [0.0, 0.0, 4.8655]], "fractional_sites": [["Al", 0.8446, 0.8446, 0.8446], ["Al", 0.6554, 0.1554, 0.3446], ["Al", 0.3446, 0.6554, 0.1554], ["Al", 0.1554, 0.3446, 0.6554], ["Pd", 0.1478, 0.1478, 0.1478], ["Pd", 0.3522, 0.8522, 0.6478], ["Pd", 0.6478, 0.3522, 0.8522], ["Pd", 0.8522, 0.6478, 0.3522]]}, "run_times": ["r²SCAN relaxation of the crystal, with a search for lower electronic states, in our DFT code (8 atoms): 63 s on 16 vCPUs (AMD EPYC).", "r²SCAN Fermi sheets at 295 K, with their orbits in a magnetic field, in our DFT code (8 atoms): 136 s on 16 vCPUs (AMD EPYC 9755).", "r²SCAN Fermi sheets at 0 K, with their orbits in a magnetic field, in our DFT code, 2 runs (8 atoms): 10 to 56 s each on 16 vCPUs (AMD EPYC, AMD EPYC 9755).", "PBEsol Fermi sheets at 295 K, with their orbits in a magnetic field, in our DFT code (8 atoms): 44 s on 16 vCPUs (Intel Xeon).", "LAK Fermi sheets at 295 K, with their orbits in a magnetic field, in our DFT code (8 atoms): 66 s on 16 vCPUs (Intel Xeon).", "HSE06 Fermi sheets at 295 K, with their orbits in a magnetic field, in our DFT code (8 atoms): 63 s on 16 vCPUs (AMD EPYC).", "r²SCAN with spin–orbit coupling Fermi sheets at 295 K, with their orbits in a magnetic field, in our DFT code, in which at least one calculation stopped for want of memory: 76 s on 16 vCPUs (AMD EPYC).", "r²SCAN with spin–orbit coupling Fermi sheets at 295 K, with their orbits in a magnetic field, in our DFT code (8 atoms): 79 s on 16 vCPUs (Intel Xeon).", "r²SCAN phonons and their Hall coefficient, in our DFT code (8 atoms): 2,013 s on 32 vCPUs (AMD EPYC).", "r²SCAN with spin–orbit coupling Fermi sheets at 295 K, for the sum over their triangles, in our DFT code (8 atoms): 44 s on 16 vCPUs (AMD EPYC)."]}